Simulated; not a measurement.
{"formula": "LaIr2O6", "space_group": "P-31m", "property": "Mössbauer parameters", "of": {"nucleus": "193Ir"}, "method": {"name": "r²SCAN", "program": "dft", "known_error": "These runs use the DFT code's usual PAW data, as the ground state did."}, "notes": ["The hyperfine field rests on the calculated magnetic order, leaves out its orbital and dipolar parts, which can be as large, and isn't given as a value. It has hardly been tested at this nucleus, and may be several times off.", "Spin–orbit coupling is left out, which can move the gradients at and beside Ir. In our tests it moved some heavy elements' by next to nothing, and Bi's in Bi₂Se₃ by over half.", "The gradients are those of the magnetic state, whose order, uneven filling of the orbitals or slight distortion can give a site a gradient or an asymmetry that the structure's symmetry forbids.", "The gradient at Ir depends on how its open d shell is filled, which spin–orbit coupling, left out here, can change. In our tests on four salts of Fe with nearly degenerate d orbitals, the splittings were mostly 1.6 to 3 times too large.", "The remaining notes are on the crystal's structure and ground state.", "The ground state's two gaps alone don't show whether spin–orbit coupling has inverted the bands.", "With spin–orbit coupling a gap in r²SCAN is usually too narrow, unless the bands are inverted, so it needn't be nearer the real one than the gap without.", "The magnetic orders were compared without spin–orbit coupling, which is strong on Ir, and can change which is lowest.", "r²SCAN can choose the wrong magnetic order, or give one to a crystal that really has none."], "caution": "The crystal's structure or ground state is in some doubt; see the notes after the results.", "values": {"sites": {"Ir": {"isomer_shift_mm_per_s": -0.57, "quadrupole_splitting_mm_per_s": 0.82, "Vzz_1e21_V_per_m2": 5.35, "asymmetry": 0, "Vzz_axis": "along c", "contact_hyperfine_field_T": null}}}, "structure": {"cell": {"a": 5.264, "c": 5.112}, "sites": [["La", "1a", 0, 0, 0], ["Ir", "2d", "1/3", "2/3", 0.5], ["O", "6k", 0.3663, 0, 0.2927]], "relaxed_in": "r²SCAN", "starting_structure": "a calculated one from the Alexandria database"}, "ground_state": {"method": "r²SCAN", "program": "dft", "energy_above_hull_meV_per_atom": 56, "magnetic_order": "antiferromagnetic"}, "notes_on_the_results": {"notes": ["The parameters are for atoms at rest. Velocities are for the γ ray of 73 keV. The splitting has the sign of eQVzz, for the ground level's tabulated quadrupole moment Q of +751 mb (Stone, IAEA, INDC(NDS)-0833, 2021).", "At Ir the calculation gives a contact hyperfine field of size 21.2 T.", "By Löwdin's projections in the DFT code, Ir's d orbitals hold 6.91 electrons, and dxy + dx²−y² − (dxz + dyz)/2 − dz² is −0.07, with z along the axis of Vzz. These counts move charge from anions to cations, so they compare only between sites with like neighbours, and to about 0.03 electron. A positive imbalance makes Vzz more positive, but uneven p orbitals, which aren't counted, often outweigh it.", "The isomer shift is against Ir metal, from the density at the nucleus by a straight line that is fitted to the measured shifts of 7 sites. So few sites make the known error itself unsure, and five of them are complex ions, which we calculated in salts of our own choice.", "The remaining notes are on the crystal's structure and ground state.", "Without a U, the gap in r²SCAN of a compound with moments on an open d shell can be several times too narrow."]}, "run_times": {"this_property": ["r²SCAN single point with electric field gradients (18 atoms, 500 k-points, spin-polarised): 2.2 min on 4 vCPUs (Intel Xeon).", "r²SCAN single point (18 atoms, 500 k-points, spin-polarised): 26 s on 16 vCPUs (AMD EPYC).", "Together these used 16 vCPU-minutes."]}}